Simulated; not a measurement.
{"formula": "BaPtSn4", "space_group": "Cmcm", "property": "electric field gradients and quadrupole couplings", "method": {"name": "r²SCAN", "program": "dft", "known_error": "These runs use's own PAW data, which differ from the ground state's."}, "notes": ["The gradients are for atoms at rest. Vzz is the tensor's principal value of largest size. A coupling is the size of eQVzz/h, for the isotope's tabulated quadrupole moment Q (Stone, IAEA, INDC(NDS)-0833, 2021). A site's number counts its element's sites in the structure's order.", "Spin–orbit coupling is left out, which can move the gradients at and beside Pt and Sn. In our tests it moved some heavy elements' by next to nothing, and Bi's in Bi₂Se₃ by over half.", "We haven't compared a gradient at Pt with measurement, so the known error doesn't cover it.", "The remaining notes are on the crystal's structure and ground state.", "r²SCAN puts grey tin, the reference for Sn, about 0.1 eV per atom too far below white tin, the metal (against the real difference in Mehl et al., arXiv:2010.07168). So a metal's formation energy can be about 0.1 eV too high for each Sn atom, as our fit to measured intermetallics also finds, with a wide scatter. That changes its energy above the hull only where elemental Sn is a competing phase."], "caution": "Some of these results are doubtful; see the notes after them.", "structure": {"cell": {"a": 4.643, "b": 18.679, "c": 7.409}, "sites": [["Ba", "4c", 0, 0.383, 0.25], ["Pt", "4c", 0, 0.7113, 0.25], ["Sn", "4a", 0, 0, 0], ["Sn", "4c", 0, 0.5677, 0.25], ["Sn", "8f", 0, 0.1906, 0.0411]], "relaxed_in": "r²SCAN", "starting_structure": "a calculated one from the Alexandria database"}, "values": {"sites": {"Ba": {"Vzz_1e21_V_per_m2": -2.96, "asymmetry": 0.18, "isotope": "137Ba", "quadrupole_coupling_size_MHz": 16.9, "highest_NQR_line_MHz": 8.5}, "Pt": {"Vzz_1e21_V_per_m2": 4.04, "asymmetry": 0.26, "Vzz_axis": "along b (towards a neighbouring Sn)"}, "Sn1": {"Vzz_1e21_V_per_m2": 9.99, "asymmetry": 0.33}, "Sn2": {"Vzz_1e21_V_per_m2": 12.8, "asymmetry": 0.94}, "Sn3": {"Vzz_1e21_V_per_m2": 9.38, "asymmetry": 0.12}}}, "ground_state": {"method": "r²SCAN", "program": "dft", "energy_above_hull_meV_per_atom": 92, "magnetic_order": "none"}, "notes_on_the_results": {"notes": ["At Pt, a coarser mesh of k-points changes the gradient by 8%.", "By Löwdin's projections in the DFT code, Pt's d orbitals hold 9.04 electrons, and dxy + dx²−y² − (dxz + dyz)/2 − dz² is −0.01, with z along the axis of Vzz. These counts move charge from anions to cations, so they compare only between sites with like neighbours, and to about 0.03 electron. A positive imbalance makes Vzz more positive, but uneven p orbitals, which aren't counted, often outweigh it.", "The gradient at Pt is what is left of large parts that cancel.", "At Ba, Sn1, Sn2 and Sn3, a coarser mesh of k-points may change the gradient by up to a quarter, or by 0.04 × 10²¹ V/m² where it is small.", "Where the asymmetry is near 1, Vzz's sign and axis say little."]}, "run_times": {"this_property": ["r²SCAN single point with electric field gradients (12 atoms, 756 k-points): 31 s on 4 vCPUs (AMD EPYC).", "r²SCAN single point with electric field gradients on a coarser k-mesh as a check (12 atoms, 360 k-points): 47 s on 4 vCPUs (Intel Xeon).", "r²SCAN single point (12 atoms, 360 k-points): 25 s on 16 vCPUs (AMD EPYC).", "Together these used 12 vCPU-minutes."]}}